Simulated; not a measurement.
{"formula": "HfMnCo2", "space_group": "P4/mmm", "property": "magnetic moments under pressure", "method": {"name": "r²SCAN, from cells of slightly less and more volume with the shape and atoms relaxed, at 0 K", "program": "dft", "known_error": "In our tests of r²SCAN on three strongly magnetic metals, the net moment's fall with pressure was within 12% of the measured one in two of them, but three times too small in YFe₂, and in 29 crystals whose d ln m/d ln V was 1 or more, another meta-GGA found no magnetic order in half, and typically differed by a factor of two in the rest."}, "notes": ["The values leave out spin–orbit coupling.", "The remaining notes are on the crystal's structure and ground state.", "r²SCAN puts the magnetic metals Cr, Fe and Co too low in energy beside many of their compounds, so one that has been made can seem unstable, most of all where that element is among its competing phases.", "r²SCAN can give a metal moments that are too large, or that the real one lacks, and can choose the wrong order."], "structure": {"cell": {"a": 4.181, "c": 3.149}, "sites": [["Hf", "1a", 0, 0, 0], ["Mn", "1c", 0.5, 0.5, 0], ["Co", "2e", 0, 0.5, 0.5]], "relaxed_in": "r²SCAN", "starting_structure": "a calculated one from the Alexandria database"}, "values": {"log_moment_slope_with_log_volume": 0.7, "hydrostatic_bulk_modulus_GPa": 165}, "ground_state": {"method": "r²SCAN", "program": "dft", "energy_above_hull_meV_per_atom": 8, "magnetic_order": "ferromagnetic"}, "notes_on_the_results": {"notes": ["With 2% less and more volume (steps of 0.02 in ln V), and the shape and atoms relaxed, in the same magnetic order, the pressure changes by +3.45 and −3.16 GPa, which is a bulk modulus of 165 GPa. Each 1% of volume changes a by 0.34% and c by 0.31%.", "The integral of the spin density's size, which is 1.78 μB per atom, changes by −1.38% when squeezed and by +1.41% when stretched, so d ln m/d ln V is 0.70. The net moment changes by −0.005 and +0.003 μB per formula unit.", "The remaining notes are on the crystal's structure and ground state.", "The crystal lies 8 meV per atom above another structure of this formula, one built by analogy with a form of TiMnCo₂, in space group Fm-3m."]}, "run_times": {"this_property": ["r²SCAN relaxation in a fixed cell, 5 runs (4 atoms, 3,630 k-points, spin-polarised, 1 step): 8 to 22 s each on 16 vCPUs, summing to 78 s."]}}